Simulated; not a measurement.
{"formula": "MnRh4AuGa2", "space_group": "P4/mmm", "property": "relaxed structure and formation energy", "method": {"name": "r²SCAN", "program": "dft", "known_error": "On magnetic metals in our tests, it missed measured formation enthalpies by 0.08 eV per atom and volumes by 2% on average. Its competing phases and elements may have used any of our builds. Put on one zero, their energies agreed within 0.13 meV per atom in nine of ten, but about one magnetic run in fifty ended in another state."}, "notes": ["A learned potential took the relaxation's first steps, and DFT finished it. No distortion of lower symmetry was looked for, except any that an order of spins or orbitals brings, so the crystal may be unstable against one.", "The values with spin–orbit coupling rest on a further run, with no atom moved and the spins started along c. All the others leave it out.", "The hull is built from a list of measured and predicted phases of these elements, in the same method. Most of those were relaxed by a learned potential and then loosely by DFT, which in a few left the potential's cell as it was.", "In our tests the cohesive energies of 22 transition metals missed by 0.4 eV per atom on average, and a compound carries its elements' errors in proportion.", "The states at the Fermi level are averaged over about 0.1 eV.", "A label such as Ga1 counts that element's sites, in the structure's order.", "Our list of phases has no other structure of this formula, so none was compared.", "r²SCAN can give a metal moments that are too large, or that the real one lacks, and can choose the wrong order."], "caution": "Some of these results are doubtful; see the notes after them.", "structure": {"cell": {"a": 4.287, "c": 6.204}, "sites": [["Mn", "1a", 0, 0, 0], ["Rh", "4i", 0, 0.5, 0.2398], ["Au", "1d", 0.5, 0.5, 0.5], ["Ga", "1b", 0, 0, 0.5], ["Ga", "1c", 0.5, 0.5, 0]], "relaxed_in": "r²SCAN", "before_relaxation": {"source": "a calculated one from the Open Quantum Materials Database", "space_group": "P4/mmm", "cell": {"a": 4.3, "c": 6.325}, "sites": [["Mn", "1a", 0, 0, 0], ["Rh", "4i", 0, 0.5, 0.2354], ["Au", "1d", 0.5, 0.5, 0.5], ["Ga", "1b", 0, 0, 0.5], ["Ga", "1c", 0.5, 0.5, 0]]}}, "values": {"formation_energy_eV_per_atom": -0.445, "energy_above_hull_meV_per_atom": 102, "cohesive_energy_eV_per_atom": 4.71, "band_gap_eV": 0.0, "states_at_fermi_level_per_eV_per_atom": 0.59, "unenhanced_sommerfeld_coefficient_mJ_per_K2_per_mol_of_atoms": 1.4, "density_g_per_cm3": 11.7, "volume_Å3_per_atom": 14.25, "magnetic_order": "ferromagnetic", "kind_of_order_is_decided_in_this_method": false, "net_moment_μB_per_formula_unit": 5.47, "formation_energy_with_spin_orbit_eV_per_atom": -0.45, "band_gap_with_spin_orbit_eV": 0.0, "states_at_fermi_level_with_spin_orbit_per_eV_per_atom": 0.58, "dimensions_of_bonding": 3, "is_polar": false, "nearest_neighbours_Å": {"Mn–Rh": 2.61, "Rh–Ga": 2.61, "Rh–Au": 2.68}, "neighbours": {"Mn": "8 Rh at 2.61 Å and 6 Ga (4 at 3.03 and 2 at 3.10 Å)", "Rh": "2 Mn at 2.61 Å, 4 Ga (2 at 2.61 and 2 at 2.68 Å), 2 Au at 2.68 Å and 5 Rh (1 at 2.98 and 4 at 3.03 Å)", "Au": "8 Rh at 2.68 Å and 6 Ga (4 at 3.03 and 2 at 3.10 Å)", "Ga1": "8 Rh at 2.68 Å, 4 Au at 3.03 Å and 2 Mn at 3.10 Å", "Ga2": "8 Rh at 2.61 Å, 4 Mn at 3.03 Å and 2 Au at 3.10 Å"}, "lowest_mixture_of_other_formulas": [{"formula": "MnRh3Ga2", "space_group": "P-3m1", "share_of_atoms": 0.75, "formation_energy_eV_per_atom": -0.729, "structure_is_by_analogy": true}, {"formula": "Au", "share_of_atoms": 0.125}, {"formula": "Rh", "share_of_atoms": 0.125}], "energy_above_that_mixture_meV_per_atom": 102}, "notes_on_the_results": {"notes": ["The formation energy is relative to antiferromagnetic δ-Mn (lower in r²SCAN than its usual form), fcc Rh, fcc Au and α-Ga.", "The magnetic order is undecided, since the lowest states are too close to rank with confidence."]}, "run_times": {"relaxation_and_ground_state": ["The learned potential PET-OMat, first guess at the structure, which DFT may not use (8 atoms): 10 s on 4 vCPUs (AMD EPYC).", "r²SCAN single point, 9 runs (spin-polarised): from 10 s (8 atoms, 72 k-points) to 42 s (16 atoms, 128 k-points, light settings) on 4 vCPUs (AMD EPYC), summing to 3.7 min.", "r²SCAN single point, 3 runs (spin-polarised): from 26 s (16 atoms, 384 k-points) to 86 s (32 atoms, 192 k-points) on 16 vCPUs (AMD EPYC), summing to 2.4 min.", "r²SCAN relaxation, 3 runs (spin-polarised): from 12 s (8 atoms, 384 k-points, 5 steps) to 77 s (32 atoms, 100 k-points, 5 steps) on 16 vCPUs (AMD EPYC), summing to 1.9 min.", "r²SCAN single point with band energies (8 atoms, 768 k-points, bands at 186 k-points, spin-polarised): 17 s on 16 vCPUs (AMD EPYC).", "r²SCAN single point with density of states (8 atoms, 245 k-points, 1,960-point k-mesh for the density of states, spin-polarised): 9 s on 16 vCPUs (AMD EPYC).", "r²SCAN+SOC single point with density of states (8 atoms, 245 k-points, 1,960-point k-mesh for the density of states): 42 s on 16 vCPUs (AMD EPYC).", "Together these used 1.7 vCPU-hours."]}}